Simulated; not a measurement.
{"material": "amorphous Al₅₂Si₃₀Y₁₈ oxynitride with 13% N", "nominal_atomic_percent": {"Al": 20.4, "N": 7.9, "O": 52.87, "Si": 11.77, "Y": 7.06}, "how_its_cells_were_made": "The learned potential PET-MAD-S 1.6 cooled 6 melts of about 102 atoms (starting temperature 3500 to 4300 K) at 76 to 95 K/ps, with its pressure corrected to DFT's, to 45% of their starting temperature, and then to 300 K in a few ps. VASP, in r²SCAN+rVV10 without spin, then relaxed each glass's atoms and volume at 0 K. Springs kept the hot anions from pairing. So fast a quench leaves more disorder than a real glass has, and the composition may really crystallise or unmix.", "cell": "Number 4 of 6. One cell's values scatter about the glass's.", "atoms_in_the_cell": {"Al": 20, "N": 8, "O": 54, "Si": 12, "Y": 8}, "structure": {"method": "A learned potential's quench, last relaxed in r²SCAN+rVV10 by our DFT code.", "cubic_cell_side_angstrom": 10.626, "positions_angstrom": {"Al": [[6.02, 2.42, 2.09], [10.01, 1.55, 5.32], [9.13, 1.96, 1.53], [4.54, 10.42, 8.33], [4.4, 10.37, 2.83], [3.33, 5.73, 4.72], [8.71, 6.47, 4.54], [10.19, 5.56, 8.61], [9.85, 8.42, 7.98], [8.01, 3.91, 10.56], [7.32, 0.83, 10.17], [2.66, 5.41, 7.83], [5.5, 4.1, 7.97], [3.57, 7.97, 6.41], [0.21, 0.05, 3.3], [5.56, 7.5, 3.6], [6.26, 6.59, 6.46], [6.89, 5.25, 2.66], [3.42, 9.25, 0.36], [8.46, 6.72, 0.18]], "N": [[5.6, 9.03, 2.51], [4.75, 6.91, 5.27], [1.78, 8.23, 5.54], [8.63, 9.7, 7.36], [7.38, 2.11, 0.91], [2.67, 6.98, 3.29], [2.53, 5.23, 1.33], [10.41, 6.8, 7.28]], "O": [[6.96, 7.64, 0.56], [0.99, 1.09, 4.47], [6.39, 8.13, 7.29], [8.87, 4.99, 3.43], [7.51, 5.17, 1.06], [6.3, 3.7, 3.27], [10.59, 1.09, 7.08], [10.26, 0.6, 1.76], [1.86, 3.49, 7.88], [5.57, 0.94, 9.84], [8.41, 1.6, 6.23], [3.41, 1.78, 6.27], [9.06, 2.37, 3.23], [5.02, 1.39, 3.2], [4.3, 2.67, 8.67], [6.39, 3.57, 9.52], [8.49, 1.37, 8.92], [6.98, 9.68, 5.15], [10.62, 6.28, 4.58], [9.05, 8.13, 4.92], [3.76, 7.53, 0.71], [3.43, 7.03, 7.88], [3.97, 4.29, 6.89], [9.44, 10.61, 4.42], [3.68, 5.06, 9.46], [5.05, 6.08, 2.48], [0.59, 3.87, 2.85], [3.47, 4.11, 4.01], [9.75, 7.1, 1.36], [6.1, 0.09, 7.51], [6.01, 5.74, 7.98], [1.74, 9.08, 10.42], [9.87, 3.91, 8.08], [10.09, 3.37, 5.24], [0.9, 9.07, 2.96], [1.24, 5.47, 9.36], [9.38, 8.0, 9.64], [9.64, 3.16, 0.32], [8.73, 5.43, 9.63], [1.97, 3.16, 0.01], [7.68, 10.01, 0.43], [3.84, 9.61, 6.88], [4.52, 9.21, 9.6], [2.05, 5.71, 6.06], [0.18, 0.31, 9.8], [6.29, 3.3, 6.64], [3.25, 9.72, 4.05], [4.68, 2.88, 0.9], [8.23, 9.2, 2.66], [7.75, 5.82, 5.89], [2.66, 0.41, 8.66], [7.17, 6.76, 3.56], [0.84, 9.3, 7.91], [3.4, 10.6, 1.43]], "Si": [[8.98, 0.71, 7.5], [8.35, 9.4, 4.3], [5.21, 2.5, 10.05], [2.16, 8.51, 3.9], [3.23, 2.88, 7.41], [2.36, 4.72, 10.36], [7.0, 9.57, 6.84], [3.56, 6.44, 1.9], [6.99, 8.98, 1.54], [1.42, 10.1, 9.19], [0.77, 6.83, 5.93], [9.84, 3.69, 3.68]], "Y": [[5.03, 2.83, 4.96], [0.57, 6.05, 2.45], [1.98, 10.58, 6.28], [10.12, 9.23, 0.69], [0.31, 2.45, 9.25], [8.37, 3.84, 6.62], [2.6, 3.06, 2.2], [5.07, 7.12, 9.44]]}}, "density": {"method": "The volume that VASP's r²SCAN+rVV10 gave after the learned potential's quench.", "known_error": "It was 4% from the measured density (root mean square) in 45 oxide glasses and dense films.", "g_per_cm3": 3.55}, "thermal_conductivity": {"method": "Calculated by the harmonic theory of Allen and Feldman, in r²SCAN+rVV10 without spin, by our plane-wave PAW DFT code. That relaxed the cell's atoms again at its volume, to 0.003 eV/Å, and found its force constants by perturbation theory, at 500 eV and Γ. They were interpolated to 4×4×4 wavevectors, with the long-ranged forces of the Born charges. A mode's diffusivity sums its couplings to the others by the heat flux, and we gave that sum's delta function a Gaussian's standard deviation of 1.4 meV, which is four spacings of the lower half of the modes. The modes have Bose–Einstein statistics, and the structure is frozen at every temperature. Anharmonicity, the long free paths of sound waves, any electrons' heat and a film's interfaces are left out.", "known_error": "It usually reads low, and it failed its check on films. For about 55 bulk oxide glasses at room temperature, it gave a median 0.8 of the measured value, and 0.65 to 1.1 for eight in ten. About a quarter of those were measured as diffusivities, which we multiplied by our own heat capacities. For 19 oxide and nitride films the median was 0.8 too, but that range was 0.5 to 1.6, and it predicted the changes between one laboratory's films no better than assuming none. In–Zn and In–Ga–Zn oxides read 0.45 to 0.75, and no oxide of Hf or Zr could be checked. Other temperatures are nearly unchecked, and the cold values can be much lower still, as Si₃N₄'s was at 100 K.", "at_300_k_w_per_m_k": 1.0, "along_x_y_and_z_at_300_k_w_per_m_k": [0.961, 0.982, 1.07], "by_temperature_w_per_m_k": {"100 K": 0.434, "150 K": 0.646, "200 K": 0.803, "250 K": 0.918, "300 K": 1.0, "400 K": 1.12, "500 K": 1.18, "600 K": 1.22}}, "dielectric_response": {"method": "Perturbation theory in r²SCAN+rVV10 by our DFT code, on a shifted 2×2×2 mesh, with the ions' part from the harmonic modes at Γ. One soft mode can dominate that part in a cell.", "known_error": "These weren't themselves checked against measurements. In 356 oxide cells both constants were a median 2% above those of a method in VASP, whose static constant erred by about 25% against measured oxides. That one was 1.6 to 1.8 times too high for five of nine films with much La or Zr, and only 0.4 to 0.6 of the four highest measured constants, those of Nb₂O₅, SrTa₂O₆, LaLuO₃ and a bismuth borate.", "electronic_dielectric_constant": 3.14, "static_dielectric_constant": 10.2, "mean_born_charges_e": {"Al": 2.76, "N": -2.22, "O": -1.94, "Si": 3.14, "Y": 3.69}}, "run_times": ["r²SCAN+rVV10 relaxation, perturbation theory with a field and Allen–Feldman sums in our DFT code (102 atoms): 435 s on 16 vCPUs (AMD EPYC)."]}